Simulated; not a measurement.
{"formula": "KMnPO4·H2O", "space_group": "Pmn2_1", "property": "orbital make-up of the electronic states", "method": {"name": "r²SCAN+U (U = 1.7 eV on Mn), with Löwdin's projections of the states", "program": "our DFT code", "known_error": "In our tests on eleven compounds of Cr to Ni, VASP's U, which acts on other orbitals than our DFT code's, gave the d states 1 to 9 points more of the valence edge, in one made the lowest empty state another band's, and moved the d states' centre up by up to 0.4 eV and the anion's p down by up to 0.6 in the five where those were compared, while another choice of orbitals often changes a share by 10 to 60% of itself."}, "notes": ["Our DFT code projects the states on free atoms' orbitals, made orthogonal by Löwdin's method, and our own script averages over energy, so counts and shares are approximate.", "A shell's centre is the mean energy of the middle 80% of its filled states, over all its element's atoms, and its marks are the means around their 10% and 90% points. Its count includes its share of the bonds, so a formally empty shell has one too.", "What a shell has below the lowest energy that is counted, as in the 2s bands of N, O and F, is left out, so its count can be short.", "Energies are from the valence-band top, and states are counted down to −12 eV, or −17 for K 3p. A shell may have gaps between its marks, so its centre is a mean and needn't be a level. Weight in a distant band can pull a mark far out, and the centre too.", "The U lowers the filled states of the shell that it acts on and raises the empty ones, so these figures depend on its size.", "The shares of the highest filled and the lowest empty state are means over any states that are degenerate with them. Those within 0.3 eV can differ, since a flatter band nearby can outweigh that state.", "The remaining notes are on the crystal's structure and ground state.", "In our tests on oxides of divalent Mn or Ni, the gap in r²SCAN with a U was mostly too narrow, by up to 1.8 eV.", "r²SCAN+U can choose the wrong magnetic order, or give one to a crystal that really has none."], "caution": "Some of these results are doubtful; see the notes after them.", "structure": {"cell": {"a": 5.687, "b": 8.326, "c": 4.864}, "sites": [["K", "2a", 0, 0.0398, 0], ["Mn", "2a", 0, 0.481, 0.111], ["H", "4b", 0.1363, 0.2977, 0.5564], ["P", "2a", 0, 0.7202, 0.546], ["O", "2a", 0, 0.2853, 0.4362], ["O", "2a", 0, 0.6845, 0.8547], ["O", "2a", 0, 0.8998, 0.4934], ["O", "4b", 0.2175, 0.6378, 0.4055]], "relaxed_in": "r²SCAN+U (U = 1.7 eV on Mn)", "starting_structure": "a calculated one from the Materials Project"}, "values": {"filled_shells": {"K 3p": {"electrons_per_atom": 6.0, "centre_eV": -12.48, "lower_mark_eV": -12.6, "upper_mark_eV": -12.4}, "Mn 3d": {"electrons_per_atom": 5.2, "centre_eV": -2.04, "lower_mark_eV": -4.8, "upper_mark_eV": -0.2}, "H 1s": {"electrons_per_atom": 0.4, "centre_eV": -8.44, "lower_mark_eV": -9.0, "upper_mark_eV": -5.5}, "P 3p": {"electrons_per_atom": 1.1, "centre_eV": -5.74, "lower_mark_eV": -6.7, "upper_mark_eV": -3.2}, "O 2p": {"electrons_per_atom": 5.1, "centre_eV": -3.91, "lower_mark_eV": -7.5, "upper_mark_eV": -1.4}}, "shares_within_0.3_eV_of_the_valence_band_top_percent": {"Mn 3d": 53, "O 2p": 43, "the rest": 4}, "shares_within_0.3_eV_of_the_conduction_band_bottom_percent": {"H 1s": 7, "O 2p": 3, "Mn 3d": 1, "the rest": 90}, "shares_of_the_highest_filled_state_percent": {"Mn 3d": 49, "O 2p": 48, "the rest": 3}, "shares_of_the_lowest_empty_state_percent": {"H 1s": 6, "O 2p": 1, "the rest": 93}}, "ground_state": {"method": "r²SCAN+U", "program": "our DFT code", "energy_above_hull_meV_per_atom": 0, "magnetic_order": "antiferromagnetic"}, "notes_on_the_results": {"notes": ["The highest energy at which K 3p holds most of the states is −12.33 eV, and the next band begins 3.20 eV above that.", "The rest of the states lies in shells that aren't named, such as most elements' outer s, or in no orbital, as between the atoms. At the conduction-band bottom it is so large that the named shells are a poor description. Most metals' empty p shells aren't projected on, so their neighbours' counts and shares take in part of that weight."]}, "run_times": {"this_property": ["Our DFT code, r²SCAN+U single point with density of states (20 atoms, 75 k-points, 840-point k-mesh for the density of states, spin-polarised): 95 s on 16 vCPUs (AMD EPYC)."]}}